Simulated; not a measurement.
{"formula": "Na2ScPuO6", "space_group": "R-3", "property": "magnetic ground state among collinear orders", "method": {"name": "r²SCAN", "program": "dft", "known_error": "On compounds of Ce, Yb and the actinides in our tests, it told rightly whether a magnet has a net moment or is an antiferromagnet in 29 of 41, and gave moments to 30 of 43 that have no magnetic order."}, "notes": ["The moments are spins alone, and a site's is that within a sphere whose radius is about 0.4 of its atom's shortest bond.", "The values with spin–orbit coupling rest on a further run, with no atom moved and the spins started along c. All the others leave it out. A small change in an actinide's spin doesn't show that the coupling matters little.", "A partly filled 5f shell has several states in r²SCAN, and a calculation can end in one that is up to 0.1 eV per atom above the lowest, with another gap and another ranking of the magnetic orders.", "The moments on plutonium are the spins alone, without the orbital moment, which opposes the spin and is usually as large or larger. The real moments on plutonium, and their order, may be quite different, or they may vanish.", "r²SCAN puts the filled 5f levels of plutonium too high and the empty ones too low, so the real gap may be much wider than r²SCAN's, as it was by 1.5 to 2 eV in our tests of three dioxides.", "With spin–orbit coupling a gap in r²SCAN is usually too narrow, so it needn't be nearer the real one than the gap without."], "caution": "Some of these results are doubtful; see the notes after them.", "values": {"magnetic_order": "antiferromagnetic", "kind_of_order_is_decided_in_this_method": true, "net_moment_μB_per_formula_unit": 0.0, "site_moments_μB": {"Pu": [1.15, -1.15], "O": [0.06, -0.06]}, "with_spin_orbit": {"sizes_of_spin_moments_μB": {"Pu": 1.06}}, "without_it_on_the_same_k_points": {"sizes_of_spin_moments_μB": {"Pu": 1.15}}, "list_of_orders": [{"order": "the ground state's order (spins opposed in none of the Pu–Pu pairs at 5.62 Å and all at 5.66 Å)", "energy_meV_per_magnetic_atom": -1.6}, {"order": "spins opposed in 2/3 of the Pu–Pu pairs at 5.62 Å and 1/3 at 5.66 Å", "energy_meV_per_magnetic_atom": -1.6}, {"order": "parallel spins", "energy_meV_per_magnetic_atom": 0}, {"order": "spins opposed in 2/3 of the Pu–Pu pairs at 5.62 Å and 2/3 at 5.66 Å", "energy_meV_per_magnetic_atom": 0.4}]}, "structure": {"cell": {"a": 5.623, "c": 13.9}, "sites": [["Na", "6c", 0, 0, 0.2531], ["Sc", "3a", 0, 0, 0], ["Pu", "3b", 0, 0, 0.5], ["O", "18f", 0.0105, 0.4244, 0.2487]], "relaxed_in": "r²SCAN", "starting_structure": "a calculated one from the Alexandria database"}, "ground_state": {"method": "r²SCAN", "program": "dft", "energy_above_hull_meV_per_atom": 33}, "notes_on_the_results": {"notes": ["By their coarse meshes of k-points, the list's energies can be several meV off.", "Spins are parallel out to 5.62 Å, and opposed in all of the Pu–Pu pairs at 5.66 Å and in all at 7.98 Å. The spins form alternating (001) layers, 4.6 Å apart.", "This is the lowest state found from five collinear starts. The list's distances and energies, per Pu, are from rougher runs with fewer k-points, on the structure relaxed from parallel spins. With the full k-points, and relaxed only where that promised a gain, this state lies 1.6 meV per Pu below parallel spins. Relaxing this order promised next to no gain, so its structure is the one to which the parallel start relaxed. The list leaves out the state without moments, which lies at +698."]}}